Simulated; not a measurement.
{"formula": "GaCrS3", "space_group": "C2/c", "property": "magnetic ground state among collinear orders", "method": {"name": "r²SCAN", "program": "dft", "known_error": "On insulators without a U in our tests, it told rightly whether a magnet has a net moment or is an antiferromagnet in 124 of 135, missed measured ordered moments by 0.4 μB on average, and gave an order to 9 of 22 that really have none. Its competing phases and elements may have used any of our builds. Put on one zero, their energies agreed within 0.13 meV per atom in nine of ten, but about one magnetic run in fifty ended in another state."}, "notes": ["The moments are spins alone, and a site's is that within a sphere whose radius is about 0.4 of its atom's shortest bond.", "A label such as Cr1 counts that element's sites, in the structure's order."], "caution": "Some of these results are doubtful; see the notes after them.", "values": {"magnetic_order": "antiferromagnetic", "kind_of_order_is_decided_in_this_method": true, "net_moment_μB_per_formula_unit": 0.0, "site_moments_μB": {"Cr1": [2.74, -2.74], "Cr2": [2.72, -2.72], "S1": [0.07, -0.07], "S2": [0.04, -0.04]}, "list_of_orders": [{"order": "the ground state's order (spins opposed in none of the Cr1–Cr2 pairs at 3.59 Å, none of the Cr1–Cr1 pairs at 3.64 Å and half of the Cr1–Cr2 pairs at 6.01 Å)", "energy_meV_per_magnetic_atom": -4.6}, {"order": "spins opposed in none of the Cr1–Cr2 pairs at 3.59 Å, none of the Cr1–Cr1 pairs at 3.64 Å and all of the Cr1–Cr2 pairs at 6.01 Å", "energy_meV_per_magnetic_atom": -1.6}, {"order": "parallel spins", "energy_meV_per_magnetic_atom": 0}, {"order": "spins opposed in all of the Cr1–Cr2 pairs at 3.59 Å, none of the Cr1–Cr1 pairs at 3.64 Å and none of the Cr1–Cr2 pairs at 6.01 Å", "energy_meV_per_magnetic_atom": 32}]}, "structure": {"cell": {"a": 11.558, "b": 10.629, "c": 6.221, "beta": 100.23}, "sites": [["Ga", "8f", 0.1822, 0.0939, 0.2981], ["Cr", "4e", 0, 0.4107, 0.25], ["Cr", "4e", 0, 0.7571, 0.25], ["S", "8f", 0.1097, 0.4129, 0.6215], ["S", "8f", 0.122, 0.267, 0.1023], ["S", "8f", 0.1273, 0.0899, 0.6276]], "relaxed_in": "r²SCAN", "starting_structure": "a calculated one from the Alexandria database"}, "ground_state": {"method": "r²SCAN", "program": "dft", "energy_above_hull_meV_per_atom": 43}, "notes_on_the_results": {"notes": ["By their coarse meshes of k-points, the list's energies can be several meV off.", "The crystal lies 43 meV per atom above another structure of this formula, one built by analogy with a form of GaCrSe₃, in space group Pnma.", "Spins are parallel out to 3.68 Å, and opposed in half of the Cr1–Cr2 pairs at 6.01 Å and in all of the Cr2–Cr2 pairs at 6.03 Å.", "This is the lowest state found from 23 collinear starts. The list's distances and energies, per Cr, are from rougher runs with fewer k-points, on the structure relaxed from parallel spins. With the full k-points, and relaxed only where that promised a gain, this state lies 4.6 meV per Cr below parallel spins. Relaxing this order promised next to no gain, so its structure is the one to which the parallel start relaxed. The list leaves out further states, from +8.6 up.", "Without a U, the gap in r²SCAN of a compound with moments on an open d shell can be several times too narrow."]}}